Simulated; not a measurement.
{"formula": "KYMgBr6", "space_group": "P-31c", "property": "spin–orbit splittings at the band edges", "method": {"name": "r²SCAN with spin–orbit coupling", "program": "dft", "known_error": "In our tests on 11 semiconductors with no atom heavier than tellurium, r²SCAN's split-off energies were typically 5% under the measured ones (in Carrier and Wei, arXiv:cond-mat/0403409), while its gaps are usually too narrow, and its spin splittings have had only one test against measurement (Sakano et al., arXiv:1205.3005)."}, "notes": ["The bands, and so the gap, were made self-consistent with spin–orbit coupling, with no atom moved.", "The crystal has an inversion, which with time reversal keeps every level twofold, so no band's spins are split.", "The remaining notes are on the crystal's structure and ground state.", "The gap of a halide in r²SCAN+rVV10 is typically 25 to 35% too narrow, by our tests."], "structure": {"cell": {"a": 7.066, "c": 13.837}, "sites": [["K", "2b", 0, 0, 0], ["Y", "2c", "1/3", "2/3", 0.25], ["Mg", "2d", "2/3", "1/3", 0.25], ["Br", "12i", 0.0123, 0.3757, 0.6363]], "relaxed_in": "r²SCAN+rVV10", "starting_structure": "a calculated one from the Alexandria database"}, "values": {"r²SCAN_gap_without_the_coupling_eV": 4.79, "r²SCAN_gap_with_the_coupling_eV": 4.69, "valence_top_at": "Γ", "conduction_bottom_at": "Γ", "valence_spin_splitting_meV": 0, "valence_spin_splitting_coefficient_α_eV_Å": 0, "conduction_spin_splitting_meV": 0, "conduction_spin_splitting_coefficient_α_eV_Å": 0}, "ground_state": {"method": "r²SCAN+rVV10", "program": "dft", "energy_above_hull_meV_per_atom": 21, "magnetic_order": "none"}, "notes_on_the_results": {"notes": ["Without the coupling, neither edge is a threefold level that lies clear of the other bands, so no split-off energy is given."]}, "run_times": {"this_property": ["r²SCAN single point, 2 runs (18 atoms): 7 s (32 k-points) and 8 s (75 k-points) on 4 vCPUs (AMD EPYC).", "r²SCAN single point with band energies (18 atoms, 32 k-points, bands at 29 k-points): 21 s on 16 vCPUs (Intel Xeon).", "r²SCAN single point with band energies (18 atoms, 32 k-points, bands at 9 k-points): 22 s on 4 vCPUs (Intel Xeon).", "r²SCAN+SOC single point with band energies (18 atoms, 32 k-points, with a search for the band edges over many further k-points): 20 s on 16 vCPUs (Intel Xeon).", "Together these used 13 vCPU-minutes."]}}